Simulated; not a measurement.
{"formula": "Ra2SiPo2S2", "space_group": "P2_1/m", "property": "relaxed structure and formation energy", "method": {"name": "r²SCAN+rVV10", "program": "our DFT code", "known_error": "On compounds with a large volume per atom in our tests, it missed measured formation enthalpies by 0.06 eV per atom and volumes by 1.7% on average."}, "notes": ["A learned potential took the relaxation's first steps, and DFT finished it. No distortion of lower symmetry was looked for, except any that an order of spins or orbitals brings, so the crystal may be unstable against one.", "The values with spin–orbit coupling rest on a further run, with no atom moved. All the others leave it out. In our tests on six compounds, our DFT code and VASP differed by 0.01 eV per atom on average in the coupling's effect on the formation energy.", "The hull is built from a list of measured and predicted phases of these elements, in the same method. Most of those were relaxed by a learned potential and then loosely by DFT, which in a few left the potential's cell as it was.", "Without spin–orbit coupling, which lowers free atoms of Tl, Pb, Bi and Po, the cohesive energy is too high.", "The density takes Po's mass number as 209.", "A label such as Ra1 counts that element's sites, in the structure's order.", "Our list of phases has no other structure of this formula, so none was compared.", "Nearly all the compounds of Po and Ra from which the hull is built are copies of like elements' compounds, so a missing competing phase is likelier than usual.", "Polonium and radium have no stable isotopes, so this crystal is radioactive.", "Without spin–orbit coupling, the gap in r²SCAN+rVV10 of a compound of Pb, Bi or Po can be far wider than the real one, as it is in PbTe and Bi₂Te₃.", "With spin–orbit coupling a gap in r²SCAN+rVV10 is usually too narrow, so it needn't be nearer the real one than the gap without."], "structure": {"cell": {"a": 7.458, "b": 7.229, "c": 9.436, "beta": 108.44}, "sites": [["Ra", "2e", 0.2118, 0.25, 0.0552], ["Ra", "2e", 0.2077, 0.25, 0.5481], ["Si", "2e", 0.7982, 0.25, 0.7012], ["Po", "2e", 0.618, 0.25, 0.8994], ["Po", "2e", 0.6289, 0.25, 0.4123], ["S", "4f", 0.0198, 0.5146, 0.2507]], "relaxed_in": "r²SCAN+rVV10", "before_relaxation": {"source": "a guess, made by putting other elements into another crystal's structure, with its cell estimated from like compounds, by learned potentials and a fit to DFT's volumes", "space_group": "P2_1/m", "cell": {"a": 7.627, "b": 7.363, "c": 9.575, "beta": 108.2}, "sites": [["Ra", "2e", 0.1988, 0.25, 0.0509], ["Ra", "2e", 0.2114, 0.25, 0.5502], ["Si", "2e", 0.8017, 0.25, 0.7007], ["Po", "2e", 0.6337, 0.25, 0.9009], ["Po", "2e", 0.6372, 0.25, 0.4174], ["S", "4f", 0.0214, 0.519, 0.2546]]}}, "values": {"formation_energy_eV_per_atom": -1.445, "energy_above_hull_meV_per_atom": 2, "cohesive_energy_eV_per_atom": 4.19, "band_gap_eV": 1.43, "gap_is_direct": false, "least_direct_gap_eV": 1.5, "density_g_per_cm3": 6.62, "volume_Å3_per_atom": 34.47, "magnetic_order": "none", "formation_energy_with_spin_orbit_eV_per_atom": -1.394, "band_gap_with_spin_orbit_eV": 1.0, "least_direct_gap_with_spin_orbit_eV": 1.06, "dimensions_of_bonding": 3, "is_polar": false, "nearest_neighbours_Å": {"Si–S": 2.13, "Si–Po": 2.62, "Ra–S": 3.28}, "neighbours": {"Ra1": "4 S (2 at 3.28 and 2 at 3.33 Å) [RaS₄, all to one side, with angles of 62, 71, 89 and 126°]", "Ra2": "4 S (2 at 3.32 and 2 at 3.38 Å) [RaS₄, all to one side, with angles of 61, 70, 92 and 128°]", "Si": "2 S at 2.13 Å (106° apart) and 2 Po at 2.62 and 2.63 Å", "Po1": "1 Si at 2.63 Å", "Po2": "1 Si at 2.62 Å", "S": "1 Si at 2.13 Å and 4 Ra at 3.28 to 3.38 Å [SSiRa₄ square pyramid]"}, "shortest_distances_of_other_pairs_Å": {"Ra–Po": 3.73, "Ra–Si": 3.76}, "lowest_mixture_of_other_formulas": [{"formula": "Ra2SiS4", "space_group": "Pnma", "share_of_atoms": 0.5, "formation_energy_eV_per_atom": -1.871, "structure_is_by_analogy": true}, {"formula": "RaPo3", "space_group": "P4/mbm", "share_of_atoms": 0.286, "formation_energy_eV_per_atom": -0.913, "structure_is_by_analogy": true}, {"formula": "RaPo", "space_group": "Fm-3m", "share_of_atoms": 0.143, "formation_energy_eV_per_atom": -1.755, "structure_is_by_analogy": true}, {"formula": "Si", "share_of_atoms": 0.071}], "energy_above_that_mixture_meV_per_atom": 2}, "notes_on_the_results": {"notes": ["Through its 4 S, each Ra shares edges with 4 Ra, and corners with 4 Ra (Ra–S–Ra 174°). That count leaves out Si and Po.", "The strongest bonds, judged by their lengths, form a three-dimensional network only if contacts that aren't among the listed neighbours are counted too, of which the shortest is Ra–Po at 3.73 Å.", "The formation energy is relative to bcc Ra, diamond Si, simple cubic Po and orthorhombic S₈.", "The relaxed crystal is itself among the listed phases, one built by analogy with a form of Ba₂SiTe₂S₂.", "No moments survive from a start with parallel spins.", "The band gap is indirect, from Γ to the zone-boundary point k = (0.5, 0, 0). The least direct gap lies at Γ. Here k is in the reciprocal axes of the conventional cell."]}, "run_times": {"relaxation_and_ground_state": ["The learned potential PET-MAD, first guess at the structure, which DFT may not use (14 atoms): 15 s on 4 vCPUs (AMD EPYC).", "Our DFT code, r²SCAN+rVV10 single point, 2 runs (14 atoms): 23 s (80 k-points) and 31 s (3×3×3 k-mesh, spin-polarised) on 16 vCPUs (Intel Xeon).", "Our DFT code, r²SCAN+rVV10 single point (14 atoms, 18 k-points): 41 s on 4 vCPUs (Intel Xeon).", "Our DFT code, r²SCAN+rVV10 relaxation (14 atoms, 3×3×3 k-mesh, 17 steps): 3.5 min on 16 vCPUs (Intel Xeon).", "Our DFT code, r²SCAN+rVV10 single point with band energies (14 atoms, 24 k-points, bands at 55 k-points): 36 s on 16 vCPUs (Intel Xeon).", "Our DFT code, r²SCAN+rVV10 single point with band energies (14 atoms, 24 k-points, bands at 10 k-points): 52 s on 4 vCPUs (Intel Xeon).", "Our DFT code, r²SCAN+rVV10+SOC single point with band energies, 2 runs (14 atoms, 18 k-points): 2.7 min (bands at 12 k-points) and 23 min (with a search for the band edges over many further k-points) on 16 vCPUs (Intel Xeon).", "Together these used 8.3 vCPU-hours."]}}